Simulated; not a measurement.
{"formula": "NaUBr4", "space_group": "C2/m", "property": "orbital make-up of the electronic states", "method": {"name": "r²SCAN+rVV10, with Löwdin's projections of the states", "program": "our DFT code", "known_error": "In our tests on 61 crystals, our DFT code and VASP agreed within 0.05 eV on a centre and 1 point on a share nine times in ten, but another choice of orbitals often changes a share by 10 to 60% of itself, and typically moves a centre by 0.1 eV, or by 0.3 for an early metal's d and 0.7 for a metal's p."}, "notes": ["Our DFT code projects the states on free atoms' orbitals, made orthogonal by Löwdin's method, and our own script averages over energy, so counts and shares are approximate.", "A shell's centre is the mean energy of the middle 80% of its filled states, over all its element's atoms, and its marks are the means around their 10% and 90% points. Its count includes its share of the bonds, so a formally empty shell has one too.", "Energies are from the valence-band top, and states are counted down to −12 eV, or −17 for U 6d and Br 4p. A shell may have gaps between its marks, so its centre is a mean and needn't be a level. Weight in a distant band can pull a mark far out, and the centre too.", "In reality the 5f states of U are much changed by spin–orbit coupling and by correlation, which are left out, so their figures are only a rough guide.", "The shares of the highest filled and the lowest empty state are means over any states that are degenerate with them. Those within 0.3 eV can differ, since a flatter band nearby can outweigh that state.", "The rest of the states lies in shells that aren't named, such as most elements' outer s, or in no orbital, as between the atoms. Most metals' empty p shells aren't projected on, so their neighbours' counts and shares take in part of that weight.", "The d shell of U is wide enough to take in part of the neighbours' states, so its weight in the filled states can be too high.", "These states are calculated without spin–orbit coupling, which would split Br 4p.", "The remaining notes are on the crystal's structure and ground state.", "A partly filled 5f shell has several states in r²SCAN, and a calculation can end in one that is up to 0.1 eV per atom above the lowest, with another gap and another ranking of the magnetic orders.", "The ground state's moments on uranium are the spins alone, without the orbital moments that spin–orbit coupling brings. The real moments on uranium, and their order, may be quite different, or they may vanish.", "r²SCAN puts the filled 5f levels of uranium too high and the empty ones too low, so the real gap may be much wider than r²SCAN's, as it was by 1.5 to 2 eV in our tests of three dioxides.", "With spin–orbit coupling a gap in r²SCAN+rVV10 is usually too narrow, so it needn't be nearer the real one than the gap without.", "r²SCAN+rVV10 can choose the wrong magnetic order, or give one to a crystal that really has none."], "caution": "The crystal's structure or ground state is in some doubt; see the notes after the results.", "values": {"filled_shells": {"U 6d": {"electrons_per_atom": 1.7, "centre_eV": null, "lower_mark_eV": null, "upper_mark_eV": -3.7}, "U 5f": {"electrons_per_atom": 3.3, "centre_eV": -0.22, "lower_mark_eV": -2.2, "upper_mark_eV": -0.1}, "Br 4p": {"electrons_per_atom": 5.4, "centre_eV": -4.0, "lower_mark_eV": -5.1, "upper_mark_eV": -3.1}}, "shares_within_0.3_eV_of_the_valence_band_top_percent": {"U 5f": 96, "Br 4p": 3, "U 6d": 1}, "shares_within_0.3_eV_of_the_conduction_band_bottom_percent": {"U 6d": 69, "U 5f": 17, "Br 4p": 6, "the rest": 8}, "shares_of_the_highest_filled_state_percent": {"U 5f": 96, "Br 4p": 4}, "shares_of_the_lowest_empty_state_percent": {"U 6d": 83, "Br 4p": 6, "the rest": 11}, "other_spins_edge_below_the_valence_band_top_eV": 2.81, "other_spins_edge_above_the_conduction_band_bottom_eV": 0.66, "top_and_bottom_have_opposite_spins": false}, "structure": {"cell": {"a": 12.681, "b": 4.346, "c": 7.401, "beta": 100.96}, "sites": [["Na", "2a", 0, 0, 0], ["U", "2d", 0, 0.5, 0.5], ["Br", "4i", 0.13, 0, 0.3842], ["Br", "4i", 0.3775, 0, 0.1332]], "relaxed_in": "r²SCAN+rVV10", "starting_structure": "a calculated one from the Alexandria database"}, "ground_state": {"method": "r²SCAN+rVV10", "program": "our DFT code", "energy_above_hull_meV_per_atom": 75, "magnetic_order": "ferromagnetic", "kind_of_order_is_decided_in_this_method": false}, "notes_on_the_results": {"notes": ["Part of U 6d lies far down, among the s bands, which pull its lower mark down to −16.2 eV, and can pull its centre too, which comes out at −6.02 eV, so neither is given as a value.", "The remaining notes are on the crystal's structure and ground state.", "The magnetic order is undecided, since the lowest states are too close to rank with confidence.", "The gap depends on the order: in r²SCAN+rVV10 and on the same k-points, another state, with opposed spins and no net moment, has a gap that is 0.15 eV wider."]}, "run_times": {"this_property": ["Our DFT code, r²SCAN+rVV10 single point with density of states (6 atoms, 196 k-points, 1,568-point k-mesh for the density of states, spin-polarised): 2.4 min on 16 vCPUs (Intel Xeon)."]}}